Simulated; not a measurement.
{"material": "HfO2 with Mn on 6.25% of the cation sites and compensating vacancies on 3.12% of the O sites, stress-free", "series": ["HfO2 with 2 X on cation sites and 2 anion vacancies, in a cell of 32 formula units, stress-free: the element X changes", "Fluorite oxides with 2 Mn on cation sites and 2 anion vacancies, in a cell of 32 formula units, stress-free: the host changes", "HfO2 with n Mn on cation sites and n anion vacancies, in a cell of 32 formula units, stress-free: the number n changes"], "method": "Plane-wave PAW DFT in our DFT code, with static nuclei, in a neutral periodic cell of 32 formula units, Hf30Mn2O62. Structures were searched with the learned potential PET-MAD, which also proposed the steps, and relaxed on r²SCAN+rVV10's forces at the k-point (¼, ¼, ¼). Values in r²SCAN, PBEsol and LDA are each relaxed again in that functional, on its own lattice, and HSE06's are single points on the r²SCAN+rVV10 structures. Energies, gaps and charges are taken on four k-points that include Γ, after a search for lower electronic states, which also tries spin in the main method, and in the others if the gap is narrow. A gap is between the last filled and the first empty level there, a defect's included. The smooth cutoff is centred at 570 eV, or 510 eV in HSE06. The cell's edges are free and its angles held, but for the monoclinic phase's own. The polar phase's long axis is a, its polar and spacer layers alternate along b, and its polar axis is c. Space groups are those of the pure oxides. Each phase was tested for a plateau by relaxing its atoms further, towards 0.001 eV/Å, and then its cell if they moved, and any fall of over 0.5 meV per formula unit was kept. The cations are in one fixed quasi-random arrangement. The moments of Mn start high and parallel, and there is no Hubbard U. The search for lower states seldom changes that order, though opposed moments can lie lower, and by unlike amounts in different structures. Coordinations are Hoppe's effective ones, with their weighted bond lengths. PET-MAD tried each compensating vacancy or guest anion on each site in turn, separately in each stress-free phase. With several such vacancies that reaches only a few of their arrangements, so a phase's lowest one may lie several to tens of meV per formula unit under the one that is given. The search for the tetragonal phase leans against forms in which Hf and Zr lose their eighth bond, and of two searches for a sevenfold phase, one that keeps it whole is preferred to one that half collapses. Two cells' levels are lined up by the mean electrostatic potential at their O atoms. There is no vibrational, surface or interface energy.", "known_errors": ["The checks against measurements give mean differences, for r²SCAN+rVV10 unless another method is named. Our marks were set beforehand. A value's is in brackets, and changes between compositions or stresses have to be within 50% of their size, with 80% going the right way.", "The polar phase's lattice constants, against measured ones of HfO2 with Ce, Y or Zr and of ZrO2: 0.6% off on 16 values (mark 1%). This met our marks.", "The HSE06 gap, against a film of Hf0.5Zr0.5O2: 6% too high on 1 value (mark 10%). This met our marks.", "The tetragonal phase's energy over the monoclinic's at 0 K, against the heats of that change in hot HfO2 and ZrO2: 28% too high on 2 values (mark 30%); the change is 98% off. This missed our marks.", "Whether the dopants with which one lab found a high remanent polarisation (Y, La, Sr, Ba, Nd, Sm and Er) favour polar over monoclinic HfO2, at 6.25%, more than those with a low one (Al, Ga, In, Mg, Co and Ni): 42 of 42 pairs go the right way. This met our marks. The order within either group wasn't tested.", "Which way HfO2's phases move with more Y, Sr, Ba, Mg or Ce, against experiment: 5 of 6 go the right way. This met our marks. The wrong one is Mg's.", "Other dopants weren't checked, nor the effects of vacancies or strain.", "VASP's r²SCAN+rVV10 differs by 6% on 23 energies (of 36 meV per formula unit on average).", "In undoped crystals, on 33 energies (of 47 meV per formula unit on average), the differences from the RPA are 6% for r²SCAN+rVV10, 33% for r²SCAN, 13% for PBEsol, 35% for LDA and 50% for HSE06.", "A doped cell's stress-free phases are searched twice, the second time harder. So a lower form may remain.", "Another quasi-random arrangement of the dopants changed 84 energies between phases by 24% on average, and 28 meV per formula unit at most."], "doubts": ["Some of these results are doubtful; see the notes after them."], "energy_over_the_polar_phase_meV_per_formula_unit": {"monoclinic (P2₁/c)": {"r²SCAN+rVV10": -41.0, "r²SCAN": -57.0, "PBEsol": -55.2, "LDA": -45.6, "HSE06": -67.0, "methods_agree_on_the_sign": "yes"}, "antipolar orthorhombic (Pbca)": {"r²SCAN+rVV10": -18.0, "r²SCAN": -14.4, "PBEsol": -14.4, "LDA": -16.1, "HSE06": -12.3, "methods_agree_on_the_sign": "yes"}, "tetragonal (P4₂/nmc)": {"r²SCAN+rVV10": 15.4, "r²SCAN": 17.8, "PBEsol": 15.0, "LDA": 9.9, "HSE06": 11.2, "methods_agree_on_the_sign": "yes"}, "non-polar orthorhombic (Pbcn)": {"r²SCAN+rVV10": 95.6, "r²SCAN": 54.6, "PBEsol": 88.4, "HSE06": 37.0, "methods_agree_on_the_sign": "yes among these, but there is no value in LDA"}}, "lowest_of_these": {"r²SCAN+rVV10": "monoclinic", "r²SCAN": "monoclinic", "PBEsol": "monoclinic", "LDA": "monoclinic", "HSE06": "monoclinic"}, "r²SCAN+rVV10_over_the_polar_phase_in_two_other_quasi_random_arrangements_searched_once_meV_per_formula_unit": [{"monoclinic": -32.4, "antipolar": -15.7, "tetragonal": 18.4, "Pbcn": 67.4}, {"monoclinic": -38.7, "antipolar": -10.5, "tetragonal": 16.2, "Pbcn": 85.4}], "changes": {"from": "HfO2, stress-free", "the monoclinic (P2₁/c) phase's energy over the polar phase's, in meV per formula unit": {"r²SCAN+rVV10": 3.2, "r²SCAN": 4.7, "PBEsol": 5.6, "LDA": 4.0, "HSE06": 2.3, "methods_agree_on_the_sign": "yes"}, "the antipolar orthorhombic (Pbca) phase's energy over the polar phase's, in meV per formula unit": {"r²SCAN+rVV10": 1.8, "r²SCAN": 1.6, "PBEsol": 2.3, "LDA": 2.5, "HSE06": 1.1, "methods_agree_on_the_sign": "too close to tell"}, "the tetragonal (P4₂/nmc) phase's energy over the polar phase's, in meV per formula unit": {"r²SCAN+rVV10": -65.9, "r²SCAN": -64.9, "PBEsol": -60.3, "LDA": -58.4, "HSE06": -66.0, "methods_agree_on_the_sign": "yes"}, "the non-polar orthorhombic (Pbcn) phase's energy over the polar phase's, in meV per formula unit": {"r²SCAN+rVV10": 29.7, "r²SCAN": 34.2, "PBEsol": 25.8, "HSE06": 41.1, "methods_agree_on_the_sign": "yes among these, but there is no value in LDA"}, "the polar phase's gap, in eV": {"r²SCAN+rVV10": -2.9, "r²SCAN": -2.8, "PBEsol": -2.98, "LDA": -3.32, "HSE06": -2.54, "methods_agree_on_the_sign": "yes"}, "the polar phase's last filled and first empty levels, in eV": {"HSE06": [1.54, -1.0]}}, "phases": {"polar orthorhombic (Pca2₁)": {"search": "PET-MAD relaxed 171 starts, of which 170 kept this phase, and r²SCAN+rVV10 refined 17.", "r²SCAN+rVV10": {"a_b_c_A": [5.223, 5.011, 5.071], "volume_per_cation_site_A3": 33.18, "by_element": {"Mn": {"coordination": 5.5, "bond_A": 2.164, "bader_charge_e": 1.5}, "Hf": {"coordination": 6.6, "bond_A": 2.124, "bader_charge_e": 2.72}, "O": {"coordination": 3.4, "bond_A": 2.125, "bader_charge_e": -1.37}}, "mean_anion_shifts_from_fluorite_A": {"tetragonal_along_a": 0.335, "polar_along_c": 0.267, "antipolar_along_c": 0.276}, "moment_muB": 10.0, "rms_shift_from_the_pure_phase_A": 0.11}, "r²SCAN": {"a_b_c_A": [5.239, 5.024, 5.086]}, "PBEsol": {"a_b_c_A": [5.22, 5.01, 5.068]}, "LDA": {"a_b_c_A": [5.172, 4.969, 5.023]}, "gap_eV": {"r²SCAN+rVV10": 2.08, "r²SCAN": 2.18, "PBEsol": 1.4, "LDA": 1.05, "HSE06": 3.6}, "lowest_sites_found": [{"what": "anion vacancy", "bonded_sites": ["Hf", "Hf", "Mn"], "nearest_dopant_A": 2.0, "nearest_vacancy_A": 6.9}, {"what": "anion vacancy", "bonded_sites": ["Hf", "Hf", "Mn"], "nearest_dopant_A": 2.0, "nearest_vacancy_A": 6.9}]}, "monoclinic (P2₁/c)": {"search": "PET-MAD relaxed 171 starts, of which 171 kept this phase, and r²SCAN+rVV10 refined 13.", "r²SCAN+rVV10": {"a_b_c_A": [5.281, 5.106, 5.151], "angles_deg": [90.0, 90.0, 99.1], "volume_per_cation_site_A3": 34.28, "by_element": {"Mn": {"coordination": 5.7, "bond_A": 2.155, "bader_charge_e": 1.52}, "Hf": {"coordination": 6.6, "bond_A": 2.119, "bader_charge_e": 2.72}, "O": {"coordination": 3.4, "bond_A": 2.122, "bader_charge_e": -1.36}}, "moment_muB": 10.0}, "r²SCAN": {"a_b_c_A": [5.302, 5.123, 5.158], "angles_deg": [90.0, 90.0, 99.2]}, "PBEsol": {"a_b_c_A": [5.28, 5.106, 5.151], "angles_deg": [90.0, 90.0, 99.4]}, "LDA": {"a_b_c_A": [5.23, 5.059, 5.112], "angles_deg": [90.0, 90.0, 99.4]}, "gap_eV": {"r²SCAN+rVV10": 1.8, "r²SCAN": 1.91, "PBEsol": 1.12, "LDA": 0.78, "HSE06": 3.39}, "last_filled_and_first_empty_levels'_shifts_from_the_polar_phase_eV": {"HSE06": [0.22, 0.0]}, "lowest_sites_found": [{"what": "anion vacancy", "bonded_sites": ["Hf", "Hf", "Mn"], "nearest_dopant_A": 2.0, "nearest_vacancy_A": 6.2}, {"what": "anion vacancy", "bonded_sites": ["Hf", "Hf", "Mn"], "nearest_dopant_A": 2.0, "nearest_vacancy_A": 6.2}]}, "antipolar orthorhombic (Pbca)": {"search": "PET-MAD relaxed 171 starts, of which 171 kept this phase, and r²SCAN+rVV10 refined 15.", "r²SCAN+rVV10": {"a_b_c_A": [5.216, 4.982, 5.071], "volume_per_cation_site_A3": 32.95, "by_element": {"Mn": {"coordination": 5.5, "bond_A": 2.174, "bader_charge_e": 1.5}, "Hf": {"coordination": 6.7, "bond_A": 2.126, "bader_charge_e": 2.72}, "O": {"coordination": 3.4, "bond_A": 2.127, "bader_charge_e": -1.37}}, "moment_muB": 10.0}, "r²SCAN": {"a_b_c_A": [5.227, 4.998, 5.086]}, "PBEsol": {"a_b_c_A": [5.213, 4.982, 5.068]}, "LDA": {"a_b_c_A": [5.17, 4.939, 5.022]}, "gap_eV": {"r²SCAN+rVV10": 2.16, "r²SCAN": 2.29, "PBEsol": 1.45, "LDA": 1.05, "HSE06": 3.75}, "last_filled_and_first_empty_levels'_shifts_from_the_polar_phase_eV": {"HSE06": [-0.17, -0.03]}, "lowest_sites_found": [{"what": "anion vacancy", "bonded_sites": ["Hf", "Hf", "Mn"], "nearest_dopant_A": 2.0, "nearest_vacancy_A": 6.5}, {"what": "anion vacancy", "bonded_sites": ["Hf", "Hf", "Mn"], "nearest_dopant_A": 2.0, "nearest_vacancy_A": 6.5}]}, "tetragonal (P4₂/nmc)": {"search": "PET-MAD relaxed 171 starts, of which 167 kept this phase, and r²SCAN+rVV10 refined 18.", "r²SCAN+rVV10": {"a_b_c_A": [5.121, 5.068, 5.083], "volume_per_cation_site_A3": 32.98, "by_element": {"Mn": {"coordination": 5.5, "bond_A": 2.168, "bader_charge_e": 1.52}, "Hf": {"coordination": 6.7, "bond_A": 2.131, "bader_charge_e": 2.73}, "O": {"coordination": 3.4, "bond_A": 2.135, "bader_charge_e": -1.37}}, "moment_muB": 10.0, "rms_shift_from_the_pure_phase_A": 0.36, "share_of_Hf_and_Zr_with_eight_bonds_of_those_that_vacancies_allow": 0.36}, "r²SCAN": {"a_b_c_A": [5.141, 5.081, 5.095]}, "PBEsol": {"a_b_c_A": [5.119, 5.066, 5.08]}, "LDA": {"a_b_c_A": [5.067, 5.022, 5.036]}, "gap_eV": {"r²SCAN+rVV10": 2.99, "r²SCAN": 3.08, "PBEsol": 1.98, "LDA": 1.62, "HSE06": 4.65}, "last_filled_and_first_empty_levels'_shifts_from_the_polar_phase_eV": {"HSE06": [-0.2, 0.84]}, "lowest_sites_found": [{"what": "anion vacancy", "bonded_sites": ["Hf", "Hf", "Hf", "Mn"], "nearest_dopant_A": 2.1, "nearest_vacancy_A": 3.2}, {"what": "anion vacancy", "bonded_sites": ["Hf", "Hf", "Hf", "Mn"], "nearest_dopant_A": 2.1, "nearest_vacancy_A": 3.2}]}, "non-polar orthorhombic (Pbcn)": {"search": "PET-MAD relaxed 171 starts, of which 170 kept this phase, and r²SCAN+rVV10 refined 16.", "r²SCAN+rVV10": {"a_b_c_A": [5.626, 4.945, 5.188], "volume_per_cation_site_A3": 36.08, "by_element": {"Mn": {"coordination": 4.8, "bond_A": 2.103, "bader_charge_e": 1.5}, "Hf": {"coordination": 5.7, "bond_A": 2.075, "bader_charge_e": 2.73}, "O": {"coordination": 2.9, "bond_A": 2.078, "bader_charge_e": -1.37}}, "moment_muB": 10.0}, "r²SCAN": {"a_b_c_A": [5.722, 4.912, 5.231]}, "PBEsol": {"a_b_c_A": [5.648, 4.935, 5.192]}, "gap_eV": {"r²SCAN+rVV10": 1.94, "r²SCAN": 1.84, "PBEsol": 1.3, "HSE06": 3.42}, "last_filled_and_first_empty_levels'_shifts_from_the_polar_phase_eV": {"HSE06": [0.15, -0.03]}, "lowest_sites_found": [{"what": "anion vacancy", "bonded_sites": ["Hf", "Hf", "Mn"], "nearest_dopant_A": 2.0, "nearest_vacancy_A": 5.1}, {"what": "anion vacancy", "bonded_sites": ["Hf", "Hf", "Mn"], "nearest_dopant_A": 2.0, "nearest_vacancy_A": 5.1}]}}, "r²SCAN+rVV10_structure_of_the_polar_phase": {"cell_A": [[10.445, 0.0, 0.0], [0.0, 10.022, 0.0], [0.0, 0.0, 10.142]], "fractional_positions": {"Mn": "0.0257 0.0162 0.0151; 0.2270 0.5194 0.2593", "Hf": "0.0178 0.0096 0.4950; 0.9874 0.2446 0.2462; 0.9825 0.2409 0.7499; 0.0199 0.5131 0.0058; 0.0199 0.5063 0.4954; 0.9850 0.7429 0.2505; 0.9893 0.7332 0.7338; 0.2332 0.0132 0.2525; 0.2272 0.0052 0.7492; 0.2595 0.2348 0.9830; 0.2662 0.2409 0.5019; 0.2327 0.5068 0.7486; 0.2624 0.7440 0.9985; 0.2670 0.7409 0.4968; 0.5163 0.0109 0.0033; 0.5179 0.0057 0.5020; 0.5008 0.2356 0.2613; 0.4849 0.2394 0.7492; 0.5070 0.5081 0.9987; 0.5138 0.5114 0.4976; 0.4781 0.7399 0.2491; 0.4809 0.7421 0.7493; 0.7428 0.0086 0.2462; 0.7363 0.0102 0.7493; 0.7701 0.2415 0.9985; 0.7701 0.2416 0.5003; 0.7323 0.5073 0.2514; 0.7321 0.5089 0.7532; 0.7484 0.7355 0.0085; 0.7654 0.7413 0.5008", "O": "0.1442 0.1577 0.1289; 0.1199 0.1514 0.3755; 0.1314 0.1431 0.6234; 0.1221 0.1532 0.8685; 0.0740 0.4131 0.1779; 0.1845 0.4104 0.4426; 0.0646 0.4118 0.6819; 0.1865 0.4143 0.9336; 0.1195 0.6657 0.1175; 0.1158 0.6520 0.3773; 0.1337 0.6441 0.6218; 0.1128 0.6437 0.8694; 0.0655 0.9202 0.2058; 0.1900 0.9169 0.4366; 0.0635 0.9085 0.6763; 0.1673 0.9044 0.9239; 0.3872 0.1361 0.1251; 0.3730 0.1057 0.3741; 0.3843 0.1041 0.6250; 0.3666 0.0978 0.8744; 0.4310 0.3411 0.4249; 0.3163 0.3363 0.6845; 0.4292 0.3391 0.9299; 0.3792 0.6094 0.1211; 0.3699 0.6081 0.3749; 0.3819 0.6038 0.6243; 0.3628 0.6076 0.8727; 0.3205 0.8523 0.1719; 0.4341 0.8410 0.4285; 0.3156 0.8385 0.6802; 0.4343 0.8432 0.9288; 0.6396 0.1435 0.1272; 0.6248 0.1404 0.3777; 0.6337 0.1462 0.6256; 0.6146 0.1443 0.8778; 0.5519 0.4086 0.1794; 0.6785 0.4056 0.4259; 0.5665 0.4110 0.6814; 0.6832 0.4147 0.9327; 0.6258 0.6408 0.1283; 0.6168 0.6459 0.3752; 0.6331 0.6440 0.6266; 0.6104 0.6442 0.8769; 0.5706 0.9092 0.1780; 0.6863 0.9089 0.4278; 0.5682 0.9088 0.6790; 0.6918 0.9108 0.9309; 0.8864 0.1114 0.1230; 0.8708 0.1053 0.3730; 0.8837 0.1053 0.6216; 0.8633 0.1119 0.8694; 0.8154 0.3413 0.1807; 0.9321 0.3412 0.4267; 0.8147 0.3421 0.6781; 0.9303 0.3513 0.9253; 0.8747 0.6018 0.1241; 0.8646 0.6054 0.3734; 0.8830 0.6008 0.6237; 0.8670 0.6407 0.8769; 0.8232 0.8426 0.1670; 0.9327 0.8379 0.4353; 0.8196 0.8398 0.6848"}}, "notes_on_the_results": {"doubts": ["The cell that is listed as tetragonal is so only on average. It has distorted with the cell's own period, and only 36% of the Hf and Zr that could have eight bonds keep them. An undistorted tetragonal phase would lie higher.", "In LDA, the Pbcn phase relaxed to a structure nearer to the tetragonal phase. It ended 0.32 Å rms from the pure tetragonal phase, with 1 atom over 0.7 Å from its sites, and 14% of the way to the antipolar phase."]}, "run_times": ["one phase's search with PET-MAD, and its r²SCAN+rVV10 relaxations in our DFT code, 20 runs (94 atoms): 1,456 to 5,522 s each on 8 vCPUs (AMD EPYC, Intel Xeon).", "tighter r²SCAN+rVV10 relaxations of the phases in our DFT code, 15 runs (94 atoms): 128 to 737 s each on 8 vCPUs (AMD EPYC, Intel Xeon).", "r²SCAN+rVV10 single points in our DFT code, with a search for lower electronic states and Bader charges (94 atoms): 4,726 s on 8 vCPUs (Intel Xeon).", "the phases, bands and saddle relaxed again in r²SCAN, in our DFT code, with steps from PET-MAD (94 atoms): 11,846 s on 8 vCPUs (Intel Xeon).", "tighter r²SCAN relaxations of the phases in our DFT code (94 atoms): 1,711 s on 8 vCPUs (Intel Xeon).", "r²SCAN single points in our DFT code, with a search for lower electronic states (94 atoms): 5,398 s on 8 vCPUs (Intel Xeon).", "the phases, bands and saddle relaxed again in PBEsol, in our DFT code, with steps from PET-MAD (94 atoms): 5,925 s on 8 vCPUs (Intel Xeon).", "tighter PBEsol relaxations of the phases in our DFT code (94 atoms): 332 s on 8 vCPUs (AMD EPYC).", "PBEsol single points in our DFT code, with a search for lower electronic states (94 atoms): 1,078 s on 8 vCPUs (AMD EPYC).", "the phases, bands and saddle relaxed again in LDA, in our DFT code, with steps from PET-MAD (94 atoms): 7,756 s on 8 vCPUs (Intel Xeon).", "tighter LDA relaxations of the phases in our DFT code (94 atoms): 386 s on 8 vCPUs (Intel Xeon).", "LDA single points in our DFT code, with a search for lower electronic states (94 atoms): 1,936 s on 8 vCPUs (Intel Xeon).", "HSE06 single points in our DFT code, with a search for lower electronic states (94 atoms): 232 s on one H100.", "r²SCAN+rVV10 single points in our DFT code, with a search for lower electronic states, 2 runs (94 atoms): 1,555 to 1,682 s each on 16 vCPUs (Intel Xeon)."]}